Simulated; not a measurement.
{"formula": "ScN", "space_group": "Fm-3m", "property": "relaxed structure and ground state", "method": {"name": "r²SCAN", "program": "ABINIT 10.8.3", "in_general": "The crystal is relaxed with density functional theory in ABINIT, a plane-wave PAW code, using r²SCAN, a meta-GGA functional, with spin. DFT starts from a learned potential's guess (PET-MAD or PET-OMat) where that lies near the starting structure, and from the starting structure too where the guess goes far. A few collinear magnetic orders are tried wherever a moment survives, and the relaxation keeps the starting symmetry unless such an order lowers it. All this is at 0 K, for perfectly ordered crystals, without zero-point energy, spin–orbit coupling, a Hubbard U or long-range dispersion forces. ABINIT's PAW files are the JTH set, which was made with PBE.", "caveats": ["With this program's PAW files, the formation energies of some oxides, nitrides and fluorides lay 0.04 to 0.07 eV per atom from another program's in tests."]}, "values": {"volume_Å3_per_atom": 11.45, "density_g_per_cm3": 4.28, "formation_energy_eV_per_atom": -2.161, "band_gap_eV": 0.33, "least_direct_gap_eV": 1.29, "magnetic_order": "none"}, "structure": {"cell": {"a": 4.508}, "sites": [["Sc", "4a", 0, 0, 0], ["N", "4b", 0.5, 0.5, 0.5]], "relaxed_in": "r²SCAN", "starting_structure": "a measured one from the Crystallography Open Database", "before_relaxation": {"space_group": "Fm-3m", "cell": {"a": 4.5}, "sites": [["Sc", "4a", 0, 0, 0], ["N", "4b", 0.5, 0.5, 0.5]]}}, "measured": ["Measured at an unlisted temperature: a = 4.500 Å (Schuster and Bauer, Journal of the Less-Common Metals 109, 345, 1985; COD 1539297). The relaxed volume is 0.5% larger."], "notes_on_the_results": {"notes": ["Relaxed ScN: space group Fm-3m, 2 atoms in the primitive cell, 11.45 Å³ per atom, 4.28 g/cm³", "Neighbours: Sc has 6 N at 2.25 Å and 12 Sc at 3.19 Å [ScN₆ octahedron]. N has 6 Sc at 2.25 Å.", "Formation energy: −2.161 eV per atom, from hcp Sc (space group P6_3/mmc, ferromagnetic in r²SCAN, unlike the real metal; the moments lower it by about 40 meV per atom) and N₂ molecules.", "Magnetism: no moments survive from a start with parallel spins.", "Band gap (r²SCAN): 0.33 eV, indirect, from Γ to X. The least direct gap is 1.29 eV, at X."]}, "run_times": {"this_calculation": ["ABINIT, r²SCAN single point, 3 runs (2 atoms): from 26 s (10×10×10 k-mesh) to 38 s (6×6×6 k-mesh, spin-polarised, light settings) on 16 vCPUs (AMD EPYC), summing to 95 s.", "The learned potential PET-OMat, finite-difference Hessian to precondition DFT's relaxation (2 atoms): 8 s on 4 vCPUs (Intel Xeon).", "ABINIT, r²SCAN relaxation (2 atoms, 432 k-points, 2 steps): 39 s on 16 vCPUs (AMD EPYC).", "ABINIT, r²SCAN single point with band energies (2 atoms, 10×10×10 k-mesh, bands at 189 k-points): 38 s on 16 vCPUs (AMD EPYC).", "Together these used 46 vCPU-minutes."]}}